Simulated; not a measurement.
{"formula": "La4Te3S", "space_group": "R-3m", "property": "optical response and colour of a metal", "method": {"name": "r²SCAN+rVV10", "program": "dft", "known_error": "In our tests on 21 metals, its reflectance near 633 nm missed the measured one by 4 percentage points in the median, but by 19 to 28 in copper, TiN and AuAl₂, and in an earlier test by 38 in VN."}, "notes": ["The spectrum is that of independent particles, without local fields or spin–orbit coupling. The free electrons' damping isn't calculated, but taken as 0.1 eV. The transitions between bands are smeared by 0.1 eV, and their lifetimes, which would smooth peaks and dips, are left out.", "A reflectance is a flat surface's at normal incidence, and the colour is that of its mirror reflection in daylight. They and ε are means over polarisations. The film is free-standing and has that mean ε, and the sunlight is AM1.5G. The sphere is far smaller than the wavelength, and a value for a range is a mean over photon energy. The dip is the lowest clear local minimum from 390 to 750 nm, and its place is only rough.", "r²SCAN+rVV10 misplaces the f levels of La, so the transitions from or to them are unreliable.", "The lowest plasmon is taken as the first energy at which ε₁ rises through zero with an ε₂ under 2, or under 5 if that zero is sharp. The strongest peak of energy loss can lie far higher. Over 8 eV ε₁ often grazes zero, so the plasmon can be many eV wide, and another zero could have counted. Its energy hasn't been tested against measurement."], "values": {"unscreened_plasma_energy_of_free_electrons_eV": 2.85, "least_unscreened_plasma_energy_over_polarisations_eV": 2.46, "polarisation_of_plasmon_and_onset": "across c", "lowest_plasmon_eV": 10.6, "interband_onset_eV": null, "reflectance_percent": {"450 nm": 15, "550 nm": 19, "633 nm": 23, "650 nm": 26}, "permittivity_at_633_nm": {"ε1": 0.25, "ε2": 3.2}, "dip_in_reflectance": {"wavelength_nm": 480, "reflectance_percent": 14}, "interband_ε2": {"0.5 eV": 75, "0.75 eV": 28, "1 eV": 9.7, "1.25 eV": 5.1, "1.5 eV": 3.8, "2 eV": 3.2, "3 eV": 2.5, "5 eV": 8.7}, "colour_CIELAB": {"L*": 51, "a*": 6, "b*": 10, "C*": 11}, "sunlight_absorbed_by_an_opaque_piece_percent": 51, "daylight_through_a_10_nm_film_percent": 72, "width_of_hyperbolic_range_eV": 0.0, "absorption_of_a_small_sphere_in_water_um2_per_um3": {"400 to 700 nm": 20, "700 to 1350 nm": 21}, "mean_interband_ε2_from_800_to_2500_nm": 20}, "structure": {"cell": {"a": 4.423, "c": 44.586}, "sites": [["La", "6c", 0, 0, 0.133], ["La", "6c", 0, 0, 0.376], ["Te", "3a", 0, 0, 0], ["Te", "6c", 0, 0, 0.2458], ["S", "3b", 0, 0, 0.5]], "relaxed_in": "r²SCAN+rVV10", "starting_structure": "a calculated one from the Alexandria database"}, "ground_state": {"method": "r²SCAN+rVV10", "program": "dft", "energy_above_hull_meV_per_atom": 16, "magnetic_order": "none"}, "notes_on_the_results": {"notes": ["The free electrons' plasma energy is 2.85 eV (3.0 across c and 2.5 along c). The plasmon is given for light polarised across c, where the crystal conducts best. That polarisation's ε₁ first rises through zero at 1.93 eV, but with an ε₂ of 3.0 that is too damped to count as a plasmon. With such a loss a zero counts only if its width is under a fifth of its energy, and this one's width is 0.70 eV. The lowest zero that is sharp, or has little loss, is the plasmon at 10.60 eV.", "Up to 8 eV, the mean ε₂ of the transitions between bands has a local peak of 8.8 at 5.1 eV. For light polarised across c, the ε₂ of the transitions between bands is already over 1 at 0.3 eV, the lowest energy that is looked at, so no onset is given. A clear window, in which it stays under 1 just above the plasmon, is looked for only where the plasmon lies under 5 eV.", "Between 0.5 and 5 eV, a small sphere of it in water absorbs with its most prominent peak at 1.68 eV, where its cross-section for each volume is 58 μm² per μm³ and ε is −3.3 + 2.9i for the polarisation that absorbs most. The sphere's plasmon needs ε₁ near −3.5 and a small ε₂.", "From 6.39 eV to 6.71 eV, ε₁ is negative for one polarisation and positive for another, and that is the widest of several such stretches. But to count as hyperbolic it has to be larger in size than ε₂ in both, and no such range is 0.05 eV wide. Within that stretch it comes nearest at 6.65 eV, where ε is 0.25 + 7.1i across c and −0.29 + 7.9i along c."]}, "run_times": {"this_property": ["r²SCAN+rVV10 single point with independent-particle optics (8 atoms, 256 k-points, 166 bands, k·p interpolation between the k-points): 1.8 min on 4 vCPUs (AMD EPYC)."]}}